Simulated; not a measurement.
{"formula": "CeV2Al20", "space_group": "Fd-3m", "property": "orbital make-up of the electronic states", "method": {"name": "r²SCAN, with Löwdin's projections of the states", "program": "our DFT code", "known_error": "In our tests on 61 crystals, our DFT code and VASP agreed within 0.05 eV on a centre and 1 point on a share nine times in ten, but another choice of orbitals often changes a share by 10 to 60% of itself, and typically moves a centre by 0.1 eV, or by 0.3 for an early metal's d and 0.7 for a metal's p."}, "notes": ["Our DFT code projects the states on free atoms' orbitals, made orthogonal by Löwdin's method, and our own script averages over energy, so counts and shares are approximate.", "A shell's centre is the mean energy of the middle 80% of its filled states, over all its element's atoms, and its marks are the means around their 10% and 90% points. Its count includes its share of the bonds, so a formally empty shell has one too.", "Energies are from the Fermi level, and states are counted down to −12 eV, or −17 for Ce 5d, V 3d and Al 3p. A shell may have gaps between its marks, so its centre is a mean and needn't be a level. Weight in a distant band can pull a mark far out, and the centre too.", "Densities of states are of both spins, and are converged to about 5%, except beside narrow peaks and in dips. Those at the Fermi level are averaged over about 0.1 eV, so beside a steep edge they take in its tail.", "The rest of the states lies in shells that aren't named, such as most elements' outer s, or in no orbital, as between the atoms. Most metals' empty p shells aren't projected on, so their neighbours' counts and shares take in part of that weight.", "The d shell of Ce is wide enough to take in part of the neighbours' states, so its weight in the filled states and at the Fermi level can be too high.", "These states are calculated without spin–orbit coupling, which would split Ce 4f.", "The remaining notes are on the crystal's structure and ground state.", "r²SCAN leaves the 4f electron of trivalent Ce at the Fermi level, which can make an insulator a metal. A partly filled 4f shell has several states in r²SCAN, and a calculation can end in one that is up to 0.1 eV per atom above the lowest."], "values": {"filled_shells": {"Ce 5d": {"electrons_per_atom": 2.8, "centre_eV": -3.21, "lower_mark_eV": -6.4, "upper_mark_eV": -0.9}, "Ce 4f": {"electrons_per_atom": 1.2, "centre_eV": -0.55, "lower_mark_eV": -1.8, "upper_mark_eV": -0.1}, "V 3d": {"electrons_per_atom": 4.3, "centre_eV": -2.17, "lower_mark_eV": -4.5, "upper_mark_eV": -0.6}, "Al 3p": {"electrons_per_atom": 2.1, "centre_eV": -4.29, "lower_mark_eV": -8.7, "upper_mark_eV": -1.1}}, "states_at_the_fermi_level_per_eV_per_atom": 0.38, "mean_states_per_eV_per_atom_in_ranges_from_the_fermi_level": {"−1.5 to 0 eV": 0.35, "−0.3 to 0 eV": 0.38, "0 to 0.3 eV": 0.55, "0 to 1.5 eV": 0.8}, "shares_at_the_fermi_level_percent": {"Al 3p": 38, "Ce 4f": 21, "V 3d": 17, "Ce 5d": 5, "the rest": 19}, "states_at_the_fermi_level_per_eV_per_atom_of_its_element": {"Ce 5d": 0.4, "Ce 4f": 1.87, "V 3d": 0.76, "Al 3p": 0.17}}, "structure": {"origin_choice": 2, "cell": {"a": 14.419}, "sites": [["Ce", "8a", 0.125, 0.125, 0.125], ["V", "16d", 0.5, 0.5, 0.5], ["Al", "16c", 0, 0, 0], ["Al", "48f", 0.4877, 0.125, 0.125], ["Al", "96g", 0.0589, 0.0589, 0.3255]], "relaxed_in": "r²SCAN", "starting_structure": "a measured one from the Crystallography Open Database"}, "ground_state": {"method": "r²SCAN", "program": "our DFT code", "energy_above_hull_meV_per_atom": 0, "magnetic_order": "none"}, "notes_on_the_results": {"notes": ["Within 1.5 eV of the Fermi level the density of states, per eV and atom and averaged over about 0.1 eV, is highest (1.45) at +0.75 eV. It stays above half of that from +0.33 to +0.93 eV. Within 1.5 eV of the Fermi level it is lowest (0.24) at the lower end of that range."]}, "run_times": {"this_property": ["Our DFT code, r²SCAN single point with density of states (46 atoms, 5×5×5 k-mesh, 8×8×8 k-mesh for the density of states): 61 s on 16 vCPUs (AMD EPYC)."]}}